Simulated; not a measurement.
{"material": "monolayer Bi₂Se₃ on HfN(100)", "family": "contacts to monolayer semiconductors", "design": {"channel": "Bi2Se3", "contact": "HfN", "face": null}, "system": "monolayer Bi₂Se₃ on HfN(100)", "channel": "Bi₂Se₃", "contact": "HfN", "contact_structure": "rock salt", "contact_face": "(100)", "method": "One unstrained sheet on a slab of the contact, relaxed in r²SCAN+rVV10 by our DFT code, with 0.1 eV of Gaussian smearing, from a structure that the learned potential PET-MAD had chosen and relaxed. The Fermi level and the electrostatic potential are from r²SCAN+rVV10 single points in our DFT code. The work of separation is from r²SCAN+rVV10 single points on the whole and its two parts, in our DFT code. The free sheet's HSE06 band edges, from our DFT code, with spin–orbit shifts from HSE06 runs with and without the coupling in our DFT code, are placed by the electrostatic potential at the sheet's innermost atoms. The values are the cells' weighted mean. The check against measurements used spin–orbit shifts from r²SCAN+rVV10 in VASP, and wasn't repeated with the shifts that are used here.", "check_against_measurements": {"summary": "Against published spectra of 18 monolayers on clean conductors (such as those of Bruix et al.), hole barriers were 0.20 eV off (root mean square, and 0.64 at worst), and the change from one channel to another 0.13 eV off, while three monolayer transistors' electron barriers (Xing et al. and Liu et al.) were 0.16 to 0.63 eV under the calculated ones. The change from one contact to another is much less sure: in those spectra it was 0.23 eV off, no better than predicting no change (0.20), and in devices, mostly of thicker flakes that were calculated as one sheet, it was 0.34 eV off against 0.42, a gain that rests on one laboratory's series, with only 5 of 14 large calculated changes measured at half their size or more. One more measured contact gave no result, as its relaxation didn't settle. A later comparison, with one spectrum each of MoSSe, WSSe, PtTe₂, phosphorene, arsenene and PbI₂ (such as that of Sakano et al.), was worse: their hole barriers were 0.38 eV off (0.73 for phosphorene), and a change of channel 0.41 eV, against 0.73 for predicting none. Beyond those, only the dichalcogenides of Mo and W, PtSe₂, InSe and GaSe were compared. The other properties, the metallic compounds and most of the other contacts weren't.", "properties": {"electron barrier": {"bar": "missed, with an error of 0.23 eV in a change of contact in spectra, against 0.20 for predicting no change, though it met the bar in devices and, over all the spectra, for a change of channel", "least_change_taken_as_resolved": "0.45 eV"}, "hole barrier": {"bar": "missed, with an error of 0.23 eV in a change of contact in spectra, against 0.20 for predicting no change, though it met the bar in devices and, over all the spectra, for a change of channel", "least_change_taken_as_resolved": "0.45 eV"}}, "failed": {"a barrier's change between two contacts, against spectra": "an error in a change of 0.23 eV, against a bar of 0.40 and 0.20 for predicting no change, though it beat that against devices"}}, "limits": "This is an ideal, clean and static contact to an undoped sheet, unlike a metal that is evaporated straight onto one. The free sheet's edges are moved rigidly, which leaves out the contact's screening of the gap and the mixing of their states. Barriers read from transistors can be far lower. Only pure Fe, Co and Ni have spin, and no charge density wave is looked for, though a contact's free top layer can relax into one. The sheet can shift one thin slab's work function by up to about 0.3 eV.", "caution": "Some of these results are doubtful; see the notes after them.", "definitions": "The electron barrier is the sheet's conduction edge less the Fermi level, and the hole barrier the Fermi level less its valence edge. The spacing is between the two facing planes of atoms. The work of separation parts the two without letting either relax.", "free_sheet": {"structure": "quintuple layer", "lattice_A": [4.129, 4.129], "ionisation_energy_eV": 6.283, "electron_affinity_eV": 5.511}, "values": {"electron_barrier_eV": -1.007, "hole_barrier_eV": 1.779, "work_function_of_slab_underside_eV": 2.272, "vacuum_level_change_on_adding_sheet_eV": 2.319, "rigid_work_of_separation_J_per_m2": 2.394, "spacing_between_outer_planes_A": 2.719}, "cells": [{"contact_thickness": "4 planes", "contact_strains": [0.0144, -0.0179], "area_A2": 162.45, "weight": 0.5, "values": {"electron_barrier_eV": -1.057, "hole_barrier_eV": 1.828, "work_function_of_slab_underside_eV": 2.262, "vacuum_level_change_on_adding_sheet_eV": 2.283, "rigid_work_of_separation_J_per_m2": 2.478, "spacing_between_outer_planes_A": 2.71}, "largest_force_eV_per_A": 0.054, "structure_from_learned_potential": {"cell_A": [[0.0, 7.152, 0.0], [-22.712, -3.576, 0.0], [0.0, 0.0, 30.972]], "symbols": ["Bi", "Bi", "Se", "Se", "Se", "Bi", "Bi", "Se", "Se", "Se", "Bi", "Bi", "Se", "Se", "Se", "Bi", "Bi", "Se", "Se", "Se", "Bi", "Bi", "Se", "Se", "Se", "Bi", "Bi", "Se", "Se", "Se", "Bi", "Bi", "Se", "Se", "Se", "Bi", "Bi", "Se", "Se", "Se", "Bi", "Bi", "Se", "Se", "Se", "Bi", "Bi", "Se", "Se", "Se", "Bi", "Bi", "Se", "Se", "Se", "Hf", "Hf", "Hf", "Hf", "Hf", "Hf", "Hf", "Hf", "Hf", "Hf", "Hf", "Hf", "Hf", "Hf", "Hf", "Hf", "N", "N", "N", "N", "N", "N", "N", "N", "N", "N", "N", "N", "N", "N", "N", "N", "Hf", "Hf", "Hf", "Hf", "Hf", "Hf", "Hf", "Hf", "Hf", "Hf", "Hf", "Hf", "Hf", "Hf", "Hf", "Hf", "N", "N", "N", "N", "N", "N", "N", "N", "N", "N", "N", "N", "N", "N", "N", "N", "Hf", "Hf", "Hf", "Hf", "Hf", "Hf", "Hf", "Hf", "Hf", "Hf", "Hf", "Hf", "Hf", "Hf", "Hf", "Hf", "N", "N", "N", "N", "N", "N", "N", "N", "N", "N", "N", "N", "N", "N", "N", "N", "Hf", "Hf", "Hf", "Hf", "Hf", "Hf", "Hf", "Hf", "Hf", "Hf", "Hf", "Hf", "Hf", "Hf", "Hf", "Hf", "N", "N", "N", "N", "N", "N", "N", "N", "N", "N", "N", "N", "N", "N", "N", "N"], "positions_A": [[-41.205, 1.478, 21.954], [-39.644, 2.369, 16.915], [-41.459, 3.745, 20.2], [-42.004, 1.029, 16.552], [-39.108, 2.696, 23.428], [-37.151, 1.533, 21.916], [-34.725, 3.018, 18.302], [-36.855, 4.059, 19.958], [-36.391, 1.794, 16.566], [-34.928, 2.893, 23.659], [-39.184, 5.118, 21.746], [-36.799, 6.716, 18.462], [-39.005, 7.538, 19.98], [-38.231, 5.884, 16.353], [-37.117, 6.268, 23.448], [-32.857, 1.713, 22.297], [-30.674, 2.955, 18.404], [-32.558, 4.264, 20.117], [-32.597, 1.867, 16.659], [-30.729, 3.018, 23.828], [-35.014, 5.162, 22.054], [-32.693, 6.54, 18.307], [-34.564, 7.766, 20.145], [-34.619, 5.356, 16.648], [-32.919, 6.533, 23.754], [-28.701, 1.806, 22.351], [-26.759, 2.707, 18.38], [-28.679, 4.109, 20.35], [-28.736, 1.486, 16.625], [-26.694, 2.936, 23.951], [-30.771, 5.371, 22.308], [-28.774, 6.401, 18.334], [-30.66, 7.804, 20.14], [-30.696, 5.287, 16.532], [-28.72, 6.564, 23.906], [-24.581, 1.56, 22.448], [-22.716, 2.518, 18.422], [-24.768, 3.916, 20.15], [-24.928, 1.552, 16.645], [-22.592, 2.682, 23.908], [-26.692, 5.285, 22.451], [-24.757, 6.204, 18.442], [-26.706, 7.531, 20.139], [-26.827, 5.126, 16.7], [-24.63, 6.424, 23.972], [-20.473, 1.355, 22.111], [-18.094, 1.576, 17.018], [-20.758, 3.728, 20.249], [-21.057, 1.07, 16.63], [-18.412, 2.528, 23.519], [-22.558, 4.985, 22.311], [-20.779, 6.012, 18.363], [-22.82, 7.344, 20.337], [-22.868, 4.705, 16.673], [-20.451, 6.079, 23.716], [-2.814, 5.802, 13.926], [-1.422, 2.917, 13.849], [-0.001, 0.037, 13.918], [-5.68, 4.508, 13.915], [-4.248, 1.574, 13.926], [-8.508, 3.107, 13.908], [-7.113, 0.247, 13.885], [-12.793, 4.708, 13.956], [-11.369, 1.777, 13.928], [-9.935, -1.148, 13.918], [-15.62, 3.359, 13.901], [-14.216, 0.451, 13.902], [-18.469, 2.01, 13.944], [-17.052, -0.88, 13.924], [-21.302, 0.685, 13.927], [-19.865, -2.217, 13.933], [-21.994, -1.433, 13.833], [-20.584, 2.81, 13.828], [-19.176, -0.105, 13.836], [-2.113, 0.785, 13.858], [-0.687, 5.05, 13.824], [-4.948, -0.531, 13.847], [-3.547, 3.698, 13.855], [-9.267, 0.994, 13.822], [-7.816, 5.25, 13.837], [-6.369, 2.366, 13.826], [-12.08, -0.346, 13.825], [-10.654, 3.891, 13.86], [-14.92, -1.685, 13.795], [-13.489, 2.551, 13.799], [-17.737, 4.135, 13.783], [-16.339, 1.205, 13.735], [-2.129, 0.782, 11.577], [-0.71, 5.029, 11.577], [-22.002, -1.453, 11.577], [-4.968, -0.559, 11.577], [-3.549, 3.688, 11.577], [-7.807, 5.253, 11.577], [-6.388, 2.347, 11.577], [-12.066, -0.335, 11.577], [-10.646, 3.912, 11.577], [-9.227, 1.006, 11.577], [-14.905, -1.676, 11.577], [-13.485, 2.57, 11.577], [-17.744, 4.135, 11.577], [-16.324, 1.229, 11.577], [-20.583, 2.794, 11.577], [-19.163, -0.112, 11.577], [-21.293, 0.67, 11.709], [-19.873, -2.235, 11.709], [-18.454, 2.012, 11.709], [-1.42, 2.906, 11.709], [0.0, 0.0, 11.709], [-4.258, 1.565, 11.709], [-2.839, 5.811, 11.709], [-8.517, 3.129, 11.709], [-7.098, 0.224, 11.709], [-5.678, 4.47, 11.709], [-11.356, 1.788, 11.709], [-9.936, -1.118, 11.709], [-14.195, 0.447, 11.709], [-12.776, 4.694, 11.709], [-17.034, -0.894, 11.709], [-15.615, 3.353, 11.709], [-1.42, 2.906, 9.376], [0.0, 0.0, 9.376], [-21.293, 0.67, 9.376], [-4.258, 1.565, 9.376], [-2.839, 5.811, 9.376], [-7.098, 0.224, 9.376], [-5.678, 4.47, 9.376], [-11.356, 1.788, 9.376], [-9.936, -1.118, 9.376], [-8.517, 3.129, 9.376], [-14.195, 0.447, 9.376], [-12.776, 4.694, 9.376], [-17.034, -0.894, 9.376], [-15.615, 3.353, 9.376], [-19.873, -2.235, 9.376], [-18.454, 2.012, 9.376], [-20.583, 2.794, 9.296], [-19.163, -0.112, 9.296], [-17.744, 4.135, 9.296], [-0.71, 5.029, 9.296], [-22.002, -1.453, 9.296], [-3.549, 3.688, 9.296], [-2.129, 0.782, 9.296], [-7.807, 5.253, 9.296], [-6.388, 2.347, 9.296], [-4.968, -0.559, 9.296], [-10.646, 3.912, 9.296], [-9.227, 1.006, 9.296], [-13.485, 2.57, 9.296], [-12.066, -0.335, 9.296], [-16.324, 1.229, 9.296], [-14.905, -1.676, 9.296], [-0.71, 5.029, 7.185], [-22.002, -1.453, 7.185], [-20.583, 2.794, 7.185], [-3.549, 3.688, 7.185], [-2.129, 0.782, 7.185], [-6.388, 2.347, 7.185], [-4.968, -0.559, 7.185], [-10.646, 3.912, 7.185], [-9.227, 1.006, 7.185], [-7.807, 5.253, 7.185], [-13.485, 2.57, 7.185], [-12.066, -0.335, 7.185], [-16.324, 1.229, 7.185], [-14.905, -1.676, 7.185], [-19.163, -0.112, 7.185], [-17.744, 4.135, 7.185], [-19.873, -2.235, 7.0], [-18.454, 2.012, 7.0], [-17.034, -0.894, 7.0], [-22.712, -3.576, 7.0], [-21.293, 0.67, 7.0], [-2.839, 5.811, 7.0], [-1.42, 2.906, 7.0], [-7.098, 0.224, 7.0], [-5.678, 4.47, 7.0], [-4.258, 1.565, 7.0], [-9.936, -1.118, 7.0], [-8.517, 3.129, 7.0], [-12.776, 4.694, 7.0], [-11.356, 1.788, 7.0], [-15.615, 3.353, 7.0], [-14.195, 0.447, 7.0]]}, "structure_after_dft": {"cell_A": [[0.0, 7.152, 0.0], [-22.712, -3.576, 0.0], [0.0, 0.0, 30.972]], "symbols": ["Bi", "Bi", "Se", "Se", "Se", "Bi", "Bi", "Se", "Se", "Se", "Bi", "Bi", "Se", "Se", "Se", "Bi", "Bi", "Se", "Se", "Se", "Bi", "Bi", "Se", "Se", "Se", "Bi", "Bi", "Se", "Se", "Se", "Bi", "Bi", "Se", "Se", "Se", "Bi", "Bi", "Se", "Se", "Se", "Bi", "Bi", "Se", "Se", "Se", "Bi", "Bi", "Se", "Se", "Se", "Bi", "Bi", "Se", "Se", "Se", "Hf", "Hf", "Hf", "Hf", "Hf", "Hf", "Hf", "Hf", "Hf", "Hf", "Hf", "Hf", "Hf", "Hf", "Hf", "Hf", "N", "N", "N", "N", "N", "N", "N", "N", "N", "N", "N", "N", "N", "N", "N", "N", "Hf", "Hf", "Hf", "Hf", "Hf", "Hf", "Hf", "Hf", "Hf", "Hf", "Hf", "Hf", "Hf", "Hf", "Hf", "Hf", "N", "N", "N", "N", "N", "N", "N", "N", "N", "N", "N", "N", "N", "N", "N", "N", "Hf", "Hf", "Hf", "Hf", "Hf", "Hf", "Hf", "Hf", "Hf", "Hf", "Hf", "Hf", "Hf", "Hf", "Hf", "Hf", "N", "N", "N", "N", "N", "N", "N", "N", "N", "N", "N", "N", "N", "N", "N", "N", "Hf", "Hf", "Hf", "Hf", "Hf", "Hf", "Hf", "Hf", "Hf", "Hf", "Hf", "Hf", "Hf", "Hf", "Hf", "Hf", "N", "N", "N", "N", "N", "N", "N", "N", "N", "N", "N", "N", "N", "N", "N", "N"], "positions_A": [[-41.18, 1.505, 21.926], [-39.554, 2.268, 16.945], [-41.418, 3.743, 20.13], [-41.978, 0.993, 16.573], [-39.118, 2.677, 23.432], [-37.16, 1.572, 21.883], [-34.7, 2.993, 18.221], [-36.839, 4.111, 19.904], [-36.39, 1.752, 16.484], [-35.01, 2.925, 23.539], [-39.183, 5.143, 21.734], [-36.819, 6.637, 18.406], [-39.051, 7.487, 19.998], [-37.996, 5.46, 16.271], [-37.122, 6.343, 23.387], [-32.842, 1.776, 22.225], [-30.643, 2.972, 18.407], [-32.61, 4.261, 20.098], [-32.569, 1.884, 16.638], [-30.732, 3.036, 23.756], [-34.995, 5.223, 21.993], [-32.641, 6.548, 18.3], [-34.617, 7.789, 20.089], [-34.586, 5.402, 16.654], [-32.896, 6.574, 23.653], [-28.663, 1.764, 22.31], [-26.734, 2.708, 18.373], [-28.654, 4.12, 20.311], [-28.72, 1.553, 16.634], [-26.634, 2.899, 23.906], [-30.719, 5.398, 22.274], [-28.729, 6.4, 18.316], [-30.647, 7.825, 20.158], [-30.674, 5.383, 16.487], [-28.634, 6.531, 23.846], [-24.568, 1.509, 22.395], [-22.728, 2.543, 18.39], [-24.699, 3.894, 20.175], [-24.871, 1.48, 16.645], [-22.543, 2.654, 23.853], [-26.615, 5.224, 22.39], [-24.748, 6.218, 18.436], [-26.695, 7.572, 20.183], [-26.8, 5.096, 16.671], [-24.527, 6.33, 23.896], [-20.44, 1.348, 22.093], [-17.976, 1.559, 16.932], [-20.682, 3.677, 20.208], [-20.966, 1.08, 16.615], [-18.363, 2.527, 23.507], [-22.499, 4.926, 22.229], [-20.792, 6.016, 18.325], [-22.773, 7.379, 20.296], [-22.888, 4.758, 16.638], [-20.413, 6.073, 23.682], [-2.823, 5.802, 13.92], [-1.418, 2.906, 13.868], [-0.005, 0.023, 13.912], [-5.687, 4.484, 13.915], [-4.258, 1.566, 13.919], [-8.508, 3.113, 13.911], [-7.106, 0.238, 13.89], [-12.788, 4.704, 13.938], [-11.369, 1.784, 13.92], [-9.93, -1.13, 13.914], [-15.626, 3.361, 13.955], [-14.223, 0.45, 13.946], [-18.47, 2.008, 13.922], [-17.054, -0.883, 13.95], [-21.307, 0.676, 13.928], [-19.875, -2.229, 13.936], [-21.986, -1.428, 13.81], [-20.59, 2.812, 13.812], [-19.183, -0.12, 13.795], [-2.132, 0.779, 13.838], [-0.689, 5.038, 13.824], [-4.958, -0.549, 13.836], [-3.554, 3.692, 13.837], [-9.26, 0.986, 13.808], [-7.815, 5.251, 13.829], [-6.361, 2.359, 13.814], [-12.07, -0.334, 13.828], [-10.658, 3.896, 13.839], [-14.926, -1.674, 13.751], [-13.473, 2.586, 13.776], [-17.743, 4.115, 13.784], [-16.353, 1.206, 13.716], [-2.129, 0.782, 11.574], [-0.71, 5.029, 11.574], [-22.002, -1.453, 11.574], [-4.968, -0.559, 11.574], [-3.549, 3.688, 11.574], [-7.807, 5.253, 11.574], [-6.388, 2.347, 11.574], [-12.066, -0.335, 11.574], [-10.646, 3.912, 11.574], [-9.227, 1.006, 11.574], [-14.905, -1.676, 11.574], [-13.485, 2.57, 11.574], [-17.744, 4.135, 11.574], [-16.324, 1.229, 11.574], [-20.583, 2.794, 11.574], [-19.163, -0.112, 11.574], [-21.293, 0.67, 11.742], [-19.873, -2.235, 11.742], [-18.454, 2.012, 11.742], [-1.42, 2.906, 11.742], [0.0, 0.0, 11.742], [-4.258, 1.565, 11.742], [-2.839, 5.811, 11.742], [-8.517, 3.129, 11.742], [-7.098, 0.224, 11.742], [-5.678, 4.47, 11.742], [-11.356, 1.788, 11.742], [-9.936, -1.118, 11.742], [-14.195, 0.447, 11.742], [-12.776, 4.694, 11.742], [-17.034, -0.894, 11.742], [-15.615, 3.353, 11.742], [-1.42, 2.906, 9.428], [0.0, 0.0, 9.428], [-21.293, 0.67, 9.428], [-4.258, 1.565, 9.428], [-2.839, 5.811, 9.428], [-7.098, 0.224, 9.428], [-5.678, 4.47, 9.428], [-11.356, 1.788, 9.428], [-9.936, -1.118, 9.428], [-8.517, 3.129, 9.428], [-14.195, 0.447, 9.428], [-12.776, 4.694, 9.428], [-17.034, -0.894, 9.428], [-15.615, 3.353, 9.428], [-19.873, -2.235, 9.428], [-18.454, 2.012, 9.428], [-20.583, 2.794, 9.301], [-19.163, -0.112, 9.301], [-17.744, 4.135, 9.301], [-0.71, 5.029, 9.301], [-22.002, -1.453, 9.301], [-3.549, 3.688, 9.301], [-2.129, 0.782, 9.301], [-7.807, 5.253, 9.301], [-6.388, 2.347, 9.301], [-4.968, -0.559, 9.301], [-10.646, 3.912, 9.301], [-9.227, 1.006, 9.301], [-13.485, 2.57, 9.301], [-12.066, -0.335, 9.301], [-16.324, 1.229, 9.301], [-14.905, -1.676, 9.301], [-0.71, 5.029, 7.222], [-22.002, -1.453, 7.222], [-20.583, 2.794, 7.222], [-3.549, 3.688, 7.222], [-2.129, 0.782, 7.222], [-6.388, 2.347, 7.222], [-4.968, -0.559, 7.222], [-10.646, 3.912, 7.222], [-9.227, 1.006, 7.222], [-7.807, 5.253, 7.222], [-13.485, 2.57, 7.222], [-12.066, -0.335, 7.222], [-16.324, 1.229, 7.222], [-14.905, -1.676, 7.222], [-19.163, -0.112, 7.222], [-17.744, 4.135, 7.222], [-19.873, -2.235, 7.058], [-18.454, 2.012, 7.058], [-17.034, -0.894, 7.058], [-22.712, -3.576, 7.058], [-21.293, 0.67, 7.058], [-2.839, 5.811, 7.058], [-1.42, 2.906, 7.058], [-7.098, 0.224, 7.058], [-5.678, 4.47, 7.058], [-4.258, 1.565, 7.058], [-9.936, -1.118, 7.058], [-8.517, 3.129, 7.058], [-12.776, 4.694, 7.058], [-11.356, 1.788, 7.058], [-15.615, 3.353, 7.058], [-14.195, 0.447, 7.058]]}}, {"contact_thickness": "5 planes", "contact_strains": [0.0144, -0.0179], "area_A2": 162.45, "weight": 0.5, "values": {"electron_barrier_eV": -0.957, "hole_barrier_eV": 1.729, "work_function_of_slab_underside_eV": 2.282, "vacuum_level_change_on_adding_sheet_eV": 2.355, "rigid_work_of_separation_J_per_m2": 2.311, "spacing_between_outer_planes_A": 2.729}, "largest_force_eV_per_A": 0.084, "structure_from_learned_potential": {"cell_A": [[0.0, 7.152, 0.0], [-22.712, -3.576, 0.0], [0.0, 0.0, 33.236]], "symbols": ["Bi", "Bi", "Se", "Se", "Se", "Bi", "Bi", "Se", "Se", "Se", "Bi", "Bi", "Se", "Se", "Se", "Bi", "Bi", "Se", "Se", "Se", "Bi", "Bi", "Se", "Se", "Se", "Bi", "Bi", "Se", "Se", "Se", "Bi", "Bi", "Se", "Se", "Se", "Bi", "Bi", "Se", "Se", "Se", "Bi", "Bi", "Se", "Se", "Se", "Bi", "Bi", "Se", "Se", "Se", "Bi", "Bi", "Se", "Se", "Se", "Hf", "Hf", "Hf", "Hf", "Hf", "Hf", "Hf", "Hf", "Hf", "Hf", "Hf", "Hf", "Hf", "Hf", "Hf", "Hf", "N", "N", "N", "N", "N", "N", "N", "N", "N", "N", "N", "N", "N", "N", "N", "N", "Hf", "Hf", "Hf", "Hf", "Hf", "Hf", "Hf", "Hf", "Hf", "Hf", "Hf", "Hf", "Hf", "Hf", "Hf", "Hf", "N", "N", "N", "N", "N", "N", "N", "N", "N", "N", "N", "N", "N", "N", "N", "N", "Hf", "Hf", "Hf", "Hf", "Hf", "Hf", "Hf", "Hf", "Hf", "Hf", "Hf", "Hf", "Hf", "Hf", "Hf", "Hf", "N", "N", "N", "N", "N", "N", "N", "N", "N", "N", "N", "N", "N", "N", "N", "N", "Hf", "Hf", "Hf", "Hf", "Hf", "Hf", "Hf", "Hf", "Hf", "Hf", "Hf", "Hf", "Hf", "Hf", "Hf", "Hf", "N", "N", "N", "N", "N", "N", "N", "N", "N", "N", "N", "N", "N", "N", "N", "N", "Hf", "Hf", "Hf", "Hf", "Hf", "Hf", "Hf", "Hf", "Hf", "Hf", "Hf", "Hf", "Hf", "Hf", "Hf", "Hf", "N", "N", "N", "N", "N", "N", "N", "N", "N", "N", "N", "N", "N", "N", "N", "N"], "positions_A": [[-23.177, -1.261, 24.734], [-21.274, -0.23, 20.717], [-23.322, 1.087, 22.416], [-23.45, -1.281, 18.933], [-21.194, -0.112, 26.207], [-19.01, -1.486, 24.453], [-16.689, -1.249, 19.135], [-19.299, 0.889, 22.571], [-19.647, -1.771, 18.894], [-16.942, -0.341, 25.89], [-21.096, 2.148, 24.601], [-19.349, 3.246, 20.694], [-21.408, 4.584, 22.552], [-21.473, 2.021, 18.99], [-19.028, 3.243, 26.067], [-15.059, -1.33, 24.104], [-12.764, 0.217, 20.756], [-14.954, 1.023, 22.378], [-13.911, -0.951, 18.593], [-12.94, -0.106, 25.758], [-17.051, 2.212, 24.313], [-15.506, 3.079, 19.191], [-17.276, 4.495, 22.538], [-17.922, 1.789, 18.866], [-14.978, 3.366, 25.828], [-10.863, -1.215, 24.305], [-8.554, 0.105, 20.577], [-10.511, 1.342, 22.402], [-10.469, -1.044, 18.913], [-8.779, 0.116, 26.001], [-13.032, 2.256, 24.266], [-10.583, 3.721, 20.49], [-12.703, 4.872, 22.174], [-12.257, 2.551, 18.716], [-10.874, 3.623, 25.882], [-6.615, -1.074, 24.598], [-4.596, -0.03, 20.623], [-6.53, 1.395, 22.407], [-6.56, -1.052, 18.826], [-4.558, 0.111, 26.177], [-8.75, 2.461, 24.548], [-6.518, 3.677, 20.692], [-8.445, 4.955, 22.376], [-8.438, 2.6, 18.929], [-6.603, 3.747, 26.112], [-2.527, -1.127, 24.702], [-0.633, -0.184, 20.691], [-2.586, 1.144, 22.488], [-2.677, -1.355, 18.958], [-0.475, 0.01, 26.236], [-4.56, 2.52, 24.61], [-2.6, 3.426, 20.649], [-4.533, 4.842, 22.629], [-4.556, 2.198, 18.904], [-2.572, 3.668, 26.216], [-2.826, 5.814, 16.2], [-1.39, 2.892, 16.198], [0.01, -0.003, 16.121], [-5.684, 4.486, 16.142], [-4.259, 1.589, 16.191], [-8.501, 3.104, 16.191], [-7.08, 0.197, 16.188], [-12.802, 4.691, 16.336], [-11.357, 1.809, 16.22], [-9.948, -1.122, 16.201], [-15.645, 3.366, 16.225], [-14.192, 0.439, 16.233], [-18.455, 2.018, 16.216], [-17.056, -0.883, 16.168], [-21.296, 0.699, 16.164], [-19.882, -2.219, 16.206], [-21.983, -1.451, 16.114], [-20.556, 2.812, 16.101], [-19.158, -0.089, 16.101], [-2.123, 0.785, 16.14], [-0.699, 5.026, 16.142], [-4.941, -0.549, 16.115], [-3.532, 3.705, 16.127], [-9.241, 0.99, 16.14], [-7.833, 5.23, 16.113], [-6.391, 2.343, 16.121], [-12.071, -0.327, 16.056], [-10.653, 3.917, 16.095], [-14.922, -1.693, 16.005], [-13.522, 2.562, 16.042], [-17.763, 4.13, 16.063], [-16.31, 1.222, 16.081], [-2.129, 0.782, 13.871], [-0.71, 5.029, 13.871], [-22.002, -1.453, 13.871], [-4.968, -0.559, 13.871], [-3.549, 3.688, 13.871], [-7.807, 5.253, 13.871], [-6.388, 2.347, 13.871], [-12.066, -0.335, 13.871], [-10.646, 3.912, 13.871], [-9.227, 1.006, 13.871], [-14.905, -1.676, 13.871], [-13.485, 2.57, 13.871], [-17.744, 4.135, 13.871], [-16.324, 1.229, 13.871], [-20.583, 2.794, 13.871], [-19.163, -0.112, 13.871], [-21.293, 0.67, 13.953], [-19.873, -2.235, 13.953], [-18.454, 2.012, 13.953], [-1.42, 2.906, 13.953], [0.0, 0.0, 13.953], [-4.258, 1.565, 13.953], [-2.839, 5.811, 13.953], [-8.517, 3.129, 13.953], [-7.098, 0.224, 13.953], [-5.678, 4.47, 13.953], [-11.356, 1.788, 13.953], [-9.936, -1.118, 13.953], [-14.195, 0.447, 13.953], [-12.776, 4.694, 13.953], [-17.034, -0.894, 13.953], [-15.615, 3.353, 13.953], [-1.42, 2.906, 11.623], [0.0, 0.0, 11.623], [-21.293, 0.67, 11.623], [-4.258, 1.565, 11.623], [-2.839, 5.811, 11.623], [-7.098, 0.224, 11.623], [-5.678, 4.47, 11.623], [-11.356, 1.788, 11.623], [-9.936, -1.118, 11.623], [-8.517, 3.129, 11.623], [-14.195, 0.447, 11.623], [-12.776, 4.694, 11.623], [-17.034, -0.894, 11.623], [-15.615, 3.353, 11.623], [-19.873, -2.235, 11.623], [-18.454, 2.012, 11.623], [-20.583, 2.794, 11.614], [-19.163, -0.112, 11.614], [-17.744, 4.135, 11.614], [-0.71, 5.029, 11.614], [-22.002, -1.453, 11.614], [-3.549, 3.688, 11.614], [-2.129, 0.782, 11.614], [-7.807, 5.253, 11.614], [-6.388, 2.347, 11.614], [-4.968, -0.559, 11.614], [-10.646, 3.912, 11.614], [-9.227, 1.006, 11.614], [-13.485, 2.57, 11.614], [-12.066, -0.335, 11.614], [-16.324, 1.229, 11.614], [-14.905, -1.676, 11.614], [-0.71, 5.029, 9.37], [-22.002, -1.453, 9.37], [-20.583, 2.794, 9.37], [-3.549, 3.688, 9.37], [-2.129, 0.782, 9.37], [-6.388, 2.347, 9.37], [-4.968, -0.559, 9.37], [-10.646, 3.912, 9.37], [-9.227, 1.006, 9.37], [-7.807, 5.253, 9.37], [-13.485, 2.57, 9.37], [-12.066, -0.335, 9.37], [-16.324, 1.229, 9.37], [-14.905, -1.676, 9.37], [-19.163, -0.112, 9.37], [-17.744, 4.135, 9.37], [-19.873, -2.235, 9.347], [-18.454, 2.012, 9.347], [-17.034, -0.894, 9.347], [-22.712, -3.576, 9.347], [-21.293, 0.67, 9.347], [-2.839, 5.811, 9.347], [-1.42, 2.906, 9.347], [-7.098, 0.224, 9.347], [-5.678, 4.47, 9.347], [-4.258, 1.565, 9.347], [-9.936, -1.118, 9.347], [-8.517, 3.129, 9.347], [-12.776, 4.694, 9.347], [-11.356, 1.788, 9.347], [-15.615, 3.353, 9.347], [-14.195, 0.447, 9.347], [0.0, 0.0, 7.204], [-21.293, 0.67, 7.204], [-19.873, -2.235, 7.204], [-2.839, 5.811, 7.204], [-1.42, 2.906, 7.204], [-5.678, 4.47, 7.204], [-4.258, 1.565, 7.204], [-9.936, -1.118, 7.204], [-8.517, 3.129, 7.204], [-7.098, 0.224, 7.204], [-12.776, 4.694, 7.204], [-11.356, 1.788, 7.204], [-15.615, 3.353, 7.204], [-14.195, 0.447, 7.204], [-18.454, 2.012, 7.204], [-17.034, -0.894, 7.204], [-19.163, -0.112, 7.0], [-17.744, 4.135, 7.0], [-16.324, 1.229, 7.0], [-22.002, -1.453, 7.0], [-20.583, 2.794, 7.0], [-2.129, 0.782, 7.0], [-0.71, 5.029, 7.0], [-6.388, 2.347, 7.0], [-4.968, -0.559, 7.0], [-3.549, 3.688, 7.0], [-9.227, 1.006, 7.0], [-7.807, 5.253, 7.0], [-12.066, -0.335, 7.0], [-10.646, 3.912, 7.0], [-14.905, -1.676, 7.0], [-13.485, 2.57, 7.0]]}, "structure_after_dft": {"cell_A": [[0.0, 7.152, 0.0], [-22.712, -3.576, 0.0], [0.0, 0.0, 33.236]], "symbols": ["Bi", "Bi", "Se", "Se", "Se", "Bi", "Bi", "Se", "Se", "Se", "Bi", "Bi", "Se", "Se", "Se", "Bi", "Bi", "Se", "Se", "Se", "Bi", "Bi", "Se", "Se", "Se", "Bi", "Bi", "Se", "Se", "Se", "Bi", "Bi", "Se", "Se", "Se", "Bi", "Bi", "Se", "Se", "Se", "Bi", "Bi", "Se", "Se", "Se", "Bi", "Bi", "Se", "Se", "Se", "Bi", "Bi", "Se", "Se", "Se", "Hf", "Hf", "Hf", "Hf", "Hf", "Hf", "Hf", "Hf", "Hf", "Hf", "Hf", "Hf", "Hf", "Hf", "Hf", "Hf", "N", "N", "N", "N", "N", "N", "N", "N", "N", "N", "N", "N", "N", "N", "N", "N", "Hf", "Hf", "Hf", "Hf", "Hf", "Hf", "Hf", "Hf", "Hf", "Hf", "Hf", "Hf", "Hf", "Hf", "Hf", "Hf", "N", "N", "N", "N", "N", "N", "N", "N", "N", "N", "N", "N", "N", "N", "N", "N", "Hf", "Hf", "Hf", "Hf", "Hf", "Hf", "Hf", "Hf", "Hf", "Hf", "Hf", "Hf", "Hf", "Hf", "Hf", "Hf", "N", "N", "N", "N", "N", "N", "N", "N", "N", "N", "N", "N", "N", "N", "N", "N", "Hf", "Hf", "Hf", "Hf", "Hf", "Hf", "Hf", "Hf", "Hf", "Hf", "Hf", "Hf", "Hf", "Hf", "Hf", "Hf", "N", "N", "N", "N", "N", "N", "N", "N", "N", "N", "N", "N", "N", "N", "N", "N", "Hf", "Hf", "Hf", "Hf", "Hf", "Hf", "Hf", "Hf", "Hf", "Hf", "Hf", "Hf", "Hf", "Hf", "Hf", "Hf", "N", "N", "N", "N", "N", "N", "N", "N", "N", "N", "N", "N", "N", "N", "N", "N"], "positions_A": [[-23.145, -1.302, 24.643], [-21.28, -0.236, 20.67], [-23.304, 1.096, 22.454], [-23.437, -1.305, 18.941], [-21.123, -0.143, 26.095], [-18.971, -1.463, 24.35], [-16.614, -1.16, 19.203], [-19.239, 0.873, 22.472], [-19.559, -1.7, 18.89], [-16.925, -0.287, 25.774], [-21.045, 2.112, 24.478], [-19.356, 3.25, 20.585], [-21.369, 4.598, 22.539], [-21.49, 2.041, 18.958], [-18.965, 3.25, 25.927], [-15.011, -1.264, 24.007], [-12.657, 0.16, 20.629], [-14.88, 1.072, 22.24], [-13.873, -1.046, 18.556], [-12.977, -0.112, 25.686], [-16.999, 2.264, 24.176], [-15.509, 3.128, 19.225], [-17.247, 4.52, 22.402], [-17.892, 1.776, 18.854], [-14.957, 3.415, 25.696], [-10.892, -1.259, 24.276], [-8.525, 0.072, 20.574], [-10.487, 1.305, 22.405], [-10.435, -1.111, 18.934], [-8.766, 0.103, 25.959], [-13.005, 2.285, 24.134], [-10.591, 3.652, 20.507], [-12.714, 4.752, 22.245], [-12.25, 2.322, 18.803], [-10.869, 3.599, 25.849], [-6.616, -1.067, 24.557], [-4.594, -0.026, 20.612], [-6.53, 1.365, 22.443], [-6.531, -1.099, 18.827], [-4.546, 0.105, 26.114], [-8.732, 2.449, 24.516], [-6.541, 3.659, 20.677], [-8.488, 4.932, 22.378], [-8.451, 2.559, 18.933], [-6.619, 3.742, 26.067], [-2.5, -1.171, 24.638], [-0.627, -0.176, 20.711], [-2.58, 1.171, 22.504], [-2.666, -1.331, 18.96], [-0.41, -0.054, 26.133], [-4.557, 2.502, 24.585], [-2.603, 3.444, 20.626], [-4.546, 4.836, 22.598], [-4.573, 2.236, 18.919], [-2.527, 3.637, 26.154], [-2.832, 5.815, 16.175], [-1.393, 2.894, 16.173], [0.011, -0.003, 16.112], [-5.688, 4.486, 16.125], [-4.264, 1.588, 16.17], [-8.514, 3.106, 16.17], [-7.086, 0.201, 16.149], [-12.798, 4.704, 16.167], [-11.378, 1.8, 16.195], [-9.947, -1.123, 16.178], [-15.616, 3.344, 16.201], [-14.199, 0.432, 16.206], [-18.447, 2.021, 16.19], [-17.042, -0.903, 16.17], [-21.293, 0.705, 16.143], [-19.886, -2.217, 16.181], [-21.979, -1.444, 16.131], [-20.557, 2.821, 16.117], [-19.159, -0.087, 16.112], [-2.127, 0.788, 16.144], [-0.705, 5.03, 16.144], [-4.944, -0.547, 16.127], [-3.536, 3.702, 16.143], [-9.238, 0.989, 16.146], [-7.832, 5.234, 16.121], [-6.393, 2.344, 16.135], [-12.058, -0.321, 16.079], [-10.659, 3.909, 16.141], [-14.938, -1.702, 16.017], [-13.51, 2.568, 16.073], [-17.75, 4.131, 16.096], [-16.307, 1.213, 16.095], [-2.129, 0.782, 13.886], [-0.71, 5.029, 13.886], [-22.002, -1.453, 13.886], [-4.968, -0.559, 13.886], [-3.549, 3.688, 13.886], [-7.807, 5.253, 13.886], [-6.388, 2.347, 13.886], [-12.066, -0.335, 13.886], [-10.646, 3.912, 13.886], [-9.227, 1.006, 13.886], [-14.905, -1.676, 13.886], [-13.485, 2.57, 13.886], [-17.744, 4.135, 13.886], [-16.324, 1.229, 13.886], [-20.583, 2.794, 13.886], [-19.163, -0.112, 13.886], [-21.293, 0.67, 13.929], [-19.873, -2.235, 13.929], [-18.454, 2.012, 13.929], [-1.42, 2.906, 13.929], [0.0, 0.0, 13.929], [-4.258, 1.565, 13.929], [-2.839, 5.811, 13.929], [-8.517, 3.129, 13.929], [-7.098, 0.224, 13.929], [-5.678, 4.47, 13.929], [-11.356, 1.788, 13.929], [-9.936, -1.118, 13.929], [-14.195, 0.447, 13.929], [-12.776, 4.694, 13.929], [-17.034, -0.894, 13.929], [-15.615, 3.353, 13.929], [-1.42, 2.906, 11.627], [0.0, 0.0, 11.627], [-21.293, 0.67, 11.627], [-4.258, 1.565, 11.627], [-2.839, 5.811, 11.627], [-7.098, 0.224, 11.627], [-5.678, 4.47, 11.627], [-11.356, 1.788, 11.627], [-9.936, -1.118, 11.627], [-8.517, 3.129, 11.627], [-14.195, 0.447, 11.627], [-12.776, 4.694, 11.627], [-17.034, -0.894, 11.627], [-15.615, 3.353, 11.627], [-19.873, -2.235, 11.627], [-18.454, 2.012, 11.627], [-20.583, 2.794, 11.635], [-19.163, -0.112, 11.635], [-17.744, 4.135, 11.635], [-0.71, 5.029, 11.635], [-22.002, -1.453, 11.635], [-3.549, 3.688, 11.635], [-2.129, 0.782, 11.635], [-7.807, 5.253, 11.635], [-6.388, 2.347, 11.635], [-4.968, -0.559, 11.635], [-10.646, 3.912, 11.635], [-9.227, 1.006, 11.635], [-13.485, 2.57, 11.635], [-12.066, -0.335, 11.635], [-16.324, 1.229, 11.635], [-14.905, -1.676, 11.635], [-0.71, 5.029, 9.385], [-22.002, -1.453, 9.385], [-20.583, 2.794, 9.385], [-3.549, 3.688, 9.385], [-2.129, 0.782, 9.385], [-6.388, 2.347, 9.385], [-4.968, -0.559, 9.385], [-10.646, 3.912, 9.385], [-9.227, 1.006, 9.385], [-7.807, 5.253, 9.385], [-13.485, 2.57, 9.385], [-12.066, -0.335, 9.385], [-16.324, 1.229, 9.385], [-14.905, -1.676, 9.385], [-19.163, -0.112, 9.385], [-17.744, 4.135, 9.385], [-19.873, -2.235, 9.377], [-18.454, 2.012, 9.377], [-17.034, -0.894, 9.377], [-22.712, -3.576, 9.377], [-21.293, 0.67, 9.377], [-2.839, 5.811, 9.377], [-1.42, 2.906, 9.377], [-7.098, 0.224, 9.377], [-5.678, 4.47, 9.377], [-4.258, 1.565, 9.377], [-9.936, -1.118, 9.377], [-8.517, 3.129, 9.377], [-12.776, 4.694, 9.377], [-11.356, 1.788, 9.377], [-15.615, 3.353, 9.377], [-14.195, 0.447, 9.377], [0.0, 0.0, 7.231], [-21.293, 0.67, 7.231], [-19.873, -2.235, 7.231], [-2.839, 5.811, 7.231], [-1.42, 2.906, 7.231], [-5.678, 4.47, 7.231], [-4.258, 1.565, 7.231], [-9.936, -1.118, 7.231], [-8.517, 3.129, 7.231], [-7.098, 0.224, 7.231], [-12.776, 4.694, 7.231], [-11.356, 1.788, 7.231], [-15.615, 3.353, 7.231], [-14.195, 0.447, 7.231], [-18.454, 2.012, 7.231], [-17.034, -0.894, 7.231], [-19.163, -0.112, 7.044], [-17.744, 4.135, 7.044], [-16.324, 1.229, 7.044], [-22.002, -1.453, 7.044], [-20.583, 2.794, 7.044], [-2.129, 0.782, 7.044], [-0.71, 5.029, 7.044], [-6.388, 2.347, 7.044], [-4.968, -0.559, 7.044], [-3.549, 3.688, 7.044], [-9.227, 1.006, 7.044], [-7.807, 5.253, 7.044], [-12.066, -0.335, 7.044], [-10.646, 3.912, 7.044], [-14.905, -1.676, 7.044], [-13.485, 2.57, 7.044]]}}], "notes_on_the_results": {"notes": ["in the slab's own method the sheet's conduction edge lies at −0.50 eV from the Fermi level, so with 0.1 eV of smearing electrons enter that band and hold the Fermi level there; the electron barrier uses HSE06's edge with its spin–orbit shift, which lies at −0.51 eV from that one", "a negative electron barrier means that there is none, and its size is overstated, by up to 0.51 eV, since in the slab's own method, which has no spin–orbit coupling, that band begins to fill so much later", "a bond in the sheet has changed by over 10%, so the barriers only say where the free sheet's edges would lie"]}, "run_times": ["starting structure from the learned potential PET-MAD, 2 runs (183 to 215 atoms): 132 to 268 s each on 16 vCPUs (AMD EPYC, Intel Xeon).", "r²SCAN+rVV10 relaxation in our DFT code, 3 runs (183 to 215 atoms): 5,521 to 6,310 s each on 60 vCPUs (AMD EPYC).", "r²SCAN+rVV10 single point in our DFT code, 2 runs (183 to 215 atoms): 750 to 804 s each on 60 vCPUs (Intel Xeon).", "r²SCAN+rVV10 single points on the whole and its two parts in our DFT code, 2 runs (183 to 215 atoms): 1,328 to 1,534 s each on 60 vCPUs (AMD EPYC, Intel Xeon).", "HSE06 run on the free sheet of Bi₂Se₃ for its spin–orbit shifts, without the coupling, started from r²SCAN, in our DFT code (5 atoms): 58 s on 16 vCPUs (Intel Xeon).", "HSE06 run on the free sheet of Bi₂Se₃ for its spin–orbit shifts, with the coupling, started from r²SCAN, in our DFT code (5 atoms): 725 s on 16 vCPUs (Intel Xeon)."]}